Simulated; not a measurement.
{"formula": "V5Ge3", "space_group": "P6_3/mcm", "property": "surface energy and work function", "of": {"face": "(0 0 0 1)", "terminations": ["2 V, with V3Ge3 at 1.24 Å beneath it as cut", "V3Ge3, with 2 V at 1.25 Å beneath it as cut"]}, "method": {"name": "r²SCAN on a slab", "program": "dft", "known_error": "In our r²SCAN tests on four faces of Fe and Ni, work functions were 0.25 to 1.0 eV too low, and Fe's mean surface energy matched measurement; other magnets' are untested."}, "notes": ["Those differ slightly, which adds to the error of any difference between the runs, and can by itself fail a check.", "The surface stress is rough: in our test on one face of a metal, it went from 0.8 to 1.9 N/m with the mesh and the thickness.", "The moments are sizes, for each element's outermost atoms, however deep those lie. Each is within a sphere whose radius is about 0.4 of its atom's shortest bond, so a change in that bond at the face changes the value by that alone.", "The cut breaks 30.4 V–V (2.49 to 3.08 Å) and 26.0 V–Ge (2.56 to 2.68 Å) bonds per nm², for the two new faces together.", "The slab's two sides differ, so its energy and stress are their means, and any pair of numbers is in the order of the terminations.", "The slab is bare and stoichiometric. A learned potential (PET-OMat) chose its cut and starting positions, from which r²SCAN relaxed it, with its middle held. A reconstruction may have been missed, and no other thickness was tried.", "The remaining notes are on the crystal's structure and ground state.", "A real form can lie above another if it is made at high pressure or temperature. DFT can also misrank two forms, as r²SCAN puts rutile above anatase, and hcp Co above bcc.", "r²SCAN can give a metal moments that are too large, or that the real one lacks, and can choose the wrong order."], "caution": "Some of these results are doubtful; see the notes after them.", "values": {"mean_surface_energy_J_per_m2": 1.73, "work_function_eV": [3.44, 4.62], "mean_tensile_surface_stress_averaged_over_directions_N_per_m": 2.1, "outer_atoms_move_out_from_slab_middle_A": [{"V": 0.0}, {"Ge": 0.07, "V": {"least": -0.54, "greatest": -0.26}}], "moment_within_spheres_of_topmost_atoms_μB": [{"V": 2.1}, {"V": {"least": 1.23, "greatest": 1.54}}], "their_moment_within_spheres_in_the_crystal_μB": [{"V": 1.0}, {"V": 1.41}]}, "structure": {"cell": {"a": 7.296, "c": 4.973}, "sites": [["V", "4d", "1/3", "2/3", 0], ["V", "6g", 0.2503, 0, 0.25], ["Ge", "6g", 0.6103, 0, 0.25]], "relaxed_in": "r²SCAN", "starting_structure": "a calculated one from the Materials Project", "slab": {"atoms": 48, "thickness_A": 14.9, "surface_cell": {"a": 7.29, "b": 7.29, "gamma": 119.7}}}, "ground_state": {"method": "r²SCAN", "program": "dft", "energy_above_hull_meV_per_atom": 39, "magnetic_order": "ferrimagnetic"}, "notes_on_the_results": {"notes": ["The slab was started in the crystal's magnetic order, and no other was tried, but the spins of some V atoms near a face turned over.", "Another cut of this face gives 1.7 J/m².", "Another cut of this face gives 1.67 J/m².", "The remaining notes are on the crystal's structure and ground state.", "The crystal lies 39 meV per atom above another structure of this formula, one from the Materials Project in space group I4/mcm.", "A non-collinear magnetic order, of which none was calculated, is likely to be lower.", "In its magnetic order, a distortion strains the crystal by up to 0.6% and shifts atoms by up to 0.03 Å, which is averaged out in the structure that is given."]}, "run_times": {"this_property": ["The learned potential PET-OMat, first guess at the structure, which DFT may not use (16 atoms): 12 s on 4 vCPUs (AMD EPYC).", "The learned potential PET-OMat, screening and relaxations of candidate slabs, 3 runs (at most 96 atoms): from 71 s (1 face) to 5.1 min (11 faces) on 16 vCPUs, summing to 8.0 min.", "r²SCAN relaxation in a fixed cell, with its SCF unconverged, 2 runs (48 atoms, 25 k-points, spin-polarised, cell with vacuum): 30 min and 52 min (2 steps) on 16 vCPUs (AMD EPYC).", "r²SCAN relaxation in a fixed cell, 2 runs (48 atoms, 25 k-points, spin-polarised, cell with vacuum): 1.8 h (9 steps) and 4.9 h (11 steps) on 32 vCPUs.", "r²SCAN relaxation in a fixed cell, 3 runs (48 atoms, 25 k-points, spin-polarised, cell with vacuum): from 26 min to 55 min (both of those: 5 steps) on 16 vCPUs (AMD EPYC), summing to 2.1 h.", "r²SCAN single point, 9 runs (spin-polarised): from 72 s (16 atoms, 896 k-points) to 5.1 min (48 atoms, 64 k-points, cell with vacuum) on 16 vCPUs (AMD EPYC), summing to 28 min.", "r²SCAN relaxation in a fixed cell, 2 runs (spin-polarised, cell with vacuum): 3.1 min (32 atoms, 40 k-points, 8 steps) and 4.6 min (48 atoms, 25 k-points, 10 steps) on 16 vCPUs (AMD EPYC).", "r²SCAN single point (48 atoms, 56 k-points, spin-polarised, cell with vacuum): 65 min on 16 vCPUs (AMD EPYC).", "Together these used 298 vCPU-hours.", "These runs were for 7 cuts of its faces together."]}}